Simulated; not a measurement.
{"formula": "K2CdHfSe4", "space_group": "P2/m", "property": "relaxed structure and formation energy", "method": {"name": "r²SCAN+rVV10", "program": "dft"}, "notes": ["A learned potential took the relaxation's first steps, and DFT finished it. No distortion of lower symmetry was looked for, except any that an order of spins or orbitals brings, so the crystal may be unstable against one.", "The values with spin–orbit coupling rest on a further run, with no atom moved. All the others leave it out.", "The hull is built from a list of measured and predicted phases of these elements, in the same method. Most of those were relaxed by a learned potential and then loosely by DFT, which in a few left the potential's cell as it was.", "In our tests the cohesive energies of 22 transition metals missed by 0.4 eV per atom on average, and a compound carries its elements' errors in proportion.", "A label such as K1 counts that element's sites, in the structure's order.", "The formation energy is relative to bcc K, hcp Cd, hcp Hf and trigonal Se.", "Our list of phases has no other structure of this formula, so none was compared."], "caution": "Some of these results are doubtful; see the notes after them.", "values": {"formation_energy_eV_per_atom": -1.342, "energy_above_hull_meV_per_atom": 17, "cohesive_energy_eV_per_atom": 3.93, "band_gap_eV": 1.0, "gap_is_direct": false, "least_direct_gap_eV": 1.11, "density_g_per_cm3": 5.36, "volume_Å3_per_atom": 26.51, "magnetic_order": "none", "formation_energy_with_spin_orbit_eV_per_atom": -1.339, "band_gap_with_spin_orbit_eV": 0.99, "least_direct_gap_with_spin_orbit_eV": 1.11, "dimensions_of_bonding": 3, "is_polar": false, "nearest_neighbours_Å": {"Hf–Se": 2.7, "Cd–Se": 2.78, "K–Se": 3.15}, "neighbours": {"K1": "6 Se (4 at 3.26 and 2 at 3.39 Å) [KSe₆ octahedron, angles 75 to 105°]", "K2": "6 Se (2 at 3.15 and 4 at 3.21 Å) [KSe₆ octahedron, angles 75 to 105°]", "Cd": "6 Se (4 at 2.78 and 2 at 2.96 Å) [CdSe₆ octahedron, angles 83 to 97°]", "Hf": "6 Se (2 at 2.70 and 4 at 2.71 Å) [HfSe₆ octahedron, angles 85 to 95°]", "Se1": "1 Hf at 2.70 Å, 2 Cd at 2.78 Å and 3 K (2 at 3.21 and 1 at 3.39 Å)", "Se2": "2 Hf at 2.71 Å, 1 Cd at 2.96 Å and 3 K (1 at 3.15 and 2 at 3.26 Å)"}, "shortest_distances_of_other_pairs_Å": {"K–K": 3.98, "Cd–Cd": 3.98, "Hf–Hf": 3.98}, "lowest_mixture_of_other_formulas": [{"formula": "K2HfSe3", "space_group": "C2/m", "share_of_atoms": 0.75, "formation_energy_eV_per_atom": -1.57, "structure_is_from": "OQMD"}, {"formula": "CdSe", "space_group": "P6_3mc", "share_of_atoms": 0.25, "formation_energy_eV_per_atom": -0.726, "structure_is_from": "the Materials Project"}], "energy_above_that_mixture_meV_per_atom": 17}, "structure": {"cell": {"a": 7.129, "b": 3.984, "c": 7.851, "beta": 108.02}, "sites": [["K", "1a", 0, 0, 0], ["K", "1e", 0.5, 0.5, 0], ["Cd", "1f", 0, 0.5, 0.5], ["Hf", "1g", 0.5, 0, 0.5], ["Se", "2m", 0.2463, 0, 0.6936], ["Se", "2n", 0.2861, 0.5, 0.2962]], "relaxed_in": "r²SCAN+rVV10", "before_relaxation": {"source": "a calculated one from the Alexandria database", "space_group": "P2/m", "cell": {"a": 7.289, "b": 4.027, "c": 7.975, "beta": 108.54}, "sites": [["K", "1a", 0, 0, 0], ["K", "1e", 0.5, 0.5, 0], ["Cd", "1f", 0, 0.5, 0.5], ["Hf", "1g", 0.5, 0, 0.5], ["Se", "2m", 0.2475, 0, 0.6887], ["Se", "2n", 0.2908, 0.5, 0.2967]]}}, "notes_on_the_results": {"notes": ["Through its 6 Se, Cd shares edges with 2 Cd and 4 Hf. Through its 6 Se, Hf shares edges with 4 Cd and 2 Hf. That count leaves out K.", "No moments survive from a start with parallel spins.", "The band gap is indirect, from the zone-boundary point k = (0.5, 0, 0) to Γ. The least direct gap lies at the zone-boundary point k = (0.5, 0, −0.5). Here k is in the reciprocal axes of the conventional cell.", "At its size, the gap in r²SCAN+rVV10 is typically 20 to 40% too narrow, by our tests, and can be under half the real one."], "on_the_method": {"known_error": "On compounds with a large volume per atom in our tests, it missed measured formation enthalpies by 0.06 eV per atom and volumes by 1.7% on average. Its competing phases and elements may have used any of our builds. Put on one zero, their energies agreed within 0.13 meV per atom in nine of ten, but about one magnetic run in fifty ended in another state."}}, "run_times": {"relaxation_and_ground_state": ["The learned potential PET-MAD, first guess at the structure, which DFT may not use (8 atoms): 14 s on 4 vCPUs (Intel Xeon).", "r²SCAN+rVV10 single point, 3 runs (8 atoms): from 8 s (32 k-points) to 21 s (180 k-points) on 4 vCPUs (Intel Xeon), summing to 41 s.", "r²SCAN+rVV10 relaxation (8 atoms, 48 k-points, 5 steps): 22 s on 4 vCPUs (Intel Xeon).", "r²SCAN+rVV10 single point with band energies (8 atoms, 48 k-points, bands at 117 k-points): 21 s on 16 vCPUs (Intel Xeon).", "r²SCAN+rVV10 single point with band energies, 2 runs (8 atoms, 48 k-points): 12 s (bands at 10 k-points) and 17 s (bands at 36 k-points) on 4 vCPUs (Intel Xeon).", "r²SCAN+rVV10+SOC single point with band energies (8 atoms, 32 k-points, bands at 13 k-points): 8 s on 16 vCPUs (Intel Xeon).", "Together these used 15 vCPU-minutes."]}}